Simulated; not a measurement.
{"formula": "CsTiBr3", "space_group": "C2/m", "property": "electric field gradients and quadrupole couplings", "method": {"name": "r²SCAN+U+rVV10 (U = 1.4 eV on Ti)", "program": "dft", "known_error": "In our tests on 74 crystals, none a known magnet or with a U, 83 quadrupole couplings lay typically 10% from the measured ones, but small ones can be far off, and in four salts with nearly degenerate d orbitals Fe's Mössbauer splittings were mostly 1.6 to 3 times too large."}, "notes": ["The gradients are for atoms at rest. Vzz is the tensor's principal value of largest size. A coupling is the size of eQVzz/h, for the isotope's tabulated quadrupole moment Q (Stone, IAEA, INDC(NDS)-0833, 2021). A site's number counts its element's sites in the structure's order.", "The gradients are those of the magnetic state, whose order, uneven filling of the orbitals or slight distortion can give a site a gradient or an asymmetry that the structure's symmetry forbids. Where it makes a site's atoms differ, the largest is given. An NQR line leaves out the hyperfine field of that order, which would split it.", "The remaining notes are on the crystal's structure and ground state.", "The crystal's structure is within 0.1 Å of space group P6_3/mmc.", "In our tests on five chlorides and bromides, the gap in r²SCAN with a U was up to 1.5 eV too narrow.", "r²SCAN+U+rVV10 can choose the wrong magnetic order, or give one to a crystal that really has none.", "With a U, an order of the d orbitals can distort a crystal far more than it really does."], "caution": "The crystal's structure or ground state is in some doubt; see the notes after the results.", "structure": {"cell": {"a": 13.143, "b": 7.563, "c": 6.491, "beta": 90.43}, "sites": [["Cs", "4i", 0.3331, 0, 0.2499], ["Ti", "2a", 0, 0, 0], ["Ti", "2c", 0, 0, 0.5], ["Br", "4i", 0.165, 0, 0.7528], ["Br", "8j", 0.0818, 0.2482, 0.2539]], "relaxed_in": "r²SCAN+U+rVV10 (U = 1.4 eV on Ti)", "starting_structure": "a measured one from the Crystallography Open Database"}, "values": {"sites": {"Cs": {"Vzz_1e21_V_per_m2": 3.03, "asymmetry": 0.16, "isotope": "133Cs", "quadrupole_coupling_size_MHz": 0.252, "highest_NQR_line_MHz": 0.054}, "Ti1": {"Vzz_1e21_V_per_m2": 3.55, "asymmetry": 0.17, "isotope": "49Ti", "quadrupole_coupling_size_MHz": 21.2, "highest_NQR_line_MHz": 4.53}, "Ti2": {"Vzz_1e21_V_per_m2": 4.66, "asymmetry": 0.77, "isotope": "49Ti", "quadrupole_coupling_size_MHz": 27.8, "highest_NQR_line_MHz": 5.58}, "Br1": {"Vzz_1e21_V_per_m2": -11.9, "asymmetry": 0.47, "Vzz_axis": "along b", "isotope": "79Br", "quadrupole_coupling_size_MHz": 88.7, "highest_NQR_line_MHz": 45.9}, "Br2": {"Vzz_1e21_V_per_m2": -10.2, "asymmetry": 0.6, "Vzz_axis": "at 90° to its shortest bond (to Ti)", "isotope": "79Br", "quadrupole_coupling_size_MHz": 76.1, "highest_NQR_line_MHz": 40.3}}}, "ground_state": {"method": "r²SCAN+U+rVV10", "program": "dft", "energy_above_hull_meV_per_atom": 0, "magnetic_order": "antiferromagnetic", "kind_of_order_is_decided_in_this_method": false}, "notes_on_the_results": {"notes": ["By Löwdin's projections, Br1's p orbital along the axis of Vzz holds 1.87 electrons, and the two across it 1.79 each on average; Br2's p orbital along the axis of Vzz holds 1.86 electrons, and the two across it 1.80 each on average. These counts move charge from anions to cations, so they compare only between sites with like neighbours, and to about 0.03 electron. In our tests an imbalance of under 0.2 electron followed the gradient poorly.", "The remaining notes are on the crystal's structure and ground state.", "The crystal's relaxation began in space group P6_3/mmc with 10 atoms in the primitive cell, and didn't keep that symmetry.", "The magnetic order is undecided, since the lowest states are too close to rank with confidence.", "The gap depends on the order: in r²SCAN+U+rVV10 and on the same k-points, another state, with a net moment of 2.0 μB per formula unit, has a gap that is 0.12 eV narrower.", "The electrons with a U may settle in several states, and this is the lowest that a search found in this cell."]}, "run_times": {"this_property": ["r²SCAN+U+rVV10 single point with electric field gradients (20 atoms, 72 k-points, spin-polarised): 29 s on 16 vCPUs (AMD EPYC).", "r²SCAN+U+rVV10 single point (20 atoms, 72 k-points, spin-polarised): 64 s on 16 vCPUs (AMD EPYC).", "Together these used 25 vCPU-minutes."]}}